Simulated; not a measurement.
{"formula": "NiCu7", "space_group": "Fm-3m", "property": "electric field gradients and quadrupole couplings", "method": {"name": "r²SCAN", "program": "dft", "known_error": "In our tests on 74 crystals, 83 quadrupole couplings of various elements lay typically 10% from the measured ones, and within 25% four times in five, though small ones can be far off."}, "notes": ["The gradients are for atoms at rest. Vzz is the tensor's principal value of largest size. A coupling is the size of eQVzz/h, for the isotope's tabulated quadrupole moment Q (Stone, IAEA, INDC(NDS)-0833, 2021). A site's number counts its element's sites in the structure's order."], "structure": {"cell": {"a": 7.119}, "sites": [["Ni", "4a", 0, 0, 0], ["Cu", "4b", 0.5, 0.5, 0.5], ["Cu", "24d", 0, 0.25, 0.25]], "relaxed_in": "r²SCAN", "starting_structure": "a calculated one from the Alexandria database"}, "values": {"sites": {"Ni": {"Vzz_1e21_V_per_m2": 0.0}, "Cu1": {"Vzz_1e21_V_per_m2": 0.0}, "Cu2": {"Vzz_1e21_V_per_m2": -1.06, "asymmetry": 0.61, "Vzz_axis": "along ⟨110⟩ (towards a neighbouring Ni)", "isotope": "63Cu", "quadrupole_coupling_size_MHz": 5.62, "highest_NQR_line_MHz": 2.98}}}, "ground_state": {"method": "r²SCAN", "program": "dft", "energy_above_hull_meV_per_atom": 6, "magnetic_order": "none"}, "notes_on_the_results": {"notes": ["By Löwdin's projections, Cu2's d orbitals hold 9.79 electrons, and dxy + dx²−y² − (dxz + dyz)/2 − dz² is +0.01, with z along the axis of Vzz. These counts move charge from anions to cations, so they compare only between sites with like neighbours, and to about 0.03 electron. A positive imbalance makes Vzz more positive, but uneven p orbitals, which aren't counted, often outweigh it."]}, "run_times": {"this_property": ["r²SCAN single point with electric field gradients, 2 runs (8 atoms): 15 s (13×13×13 k-mesh) and 25 s (16×16×16 k-mesh) on 4 vCPUs (AMD EPYC).", "r²SCAN single point (8 atoms, 1,024 k-points): 9 s on 4 vCPUs (AMD EPYC).", "Together these used 3.3 vCPU-minutes."]}}